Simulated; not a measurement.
{"formula": "C10H8Cl2N2O3S2Sb2", "space_group": "P-1", "property": "Mössbauer parameters", "of": {"nucleus": "121Sb"}, "method": {"name": "r²SCAN+rVV10", "program": "dft", "known_error": "In our tests its isomer shifts missed 16 measured ones by 0.5 mm/s on average, and its quadrupole couplings missed 83 measured ones of various elements, three of them Sb's, by 10% in the median."}, "notes": ["The parameters are for atoms at rest. Velocities are for the γ ray of 37.13 keV. The coupling is eQVzz, for the ground level's tabulated quadrupole moment Q of −543 mb (Stone, IAEA, INDC(NDS)-0833, 2021). A site's number counts its element's sites in the structure's order.", "The isomer shift is against InSb, from the density at the nucleus by a straight line that is fitted to the measured shifts of 16 sites. In our tests that line put InSb itself at +0.47 mm/s, and not at zero. How well it ranks similar crystals hasn't been tested.", "Spin–orbit coupling is left out, which can move the gradients at and beside Sb. In our tests it moved some heavy elements' by next to nothing, and Bi's in Bi₂Se₃ by over half.", "The remaining notes are on the crystal's structure and ground state.", "In a crystal of molecules, the gap in r²SCAN+rVV10 was typically 35 to 45% narrower than by G₀W₀ in our tests."], "structure": {"cell": {"a": 9.176, "b": 10.328, "c": 10.475, "alpha": 81.31, "beta": 61.87, "gamma": 67.1}, "sites": [["N", "2i", 0.2227, 0.4015, 0.0759], ["N", "2i", 0.2267, 0.3915, 0.5532], ["H", "2i", 0.0425, 0.5797, 0.0427], ["H", "2i", 0.1258, 0.7414, 0.1324], ["H", "2i", 0.1327, 0.3365, 0.4338], ["H", "2i", 0.2174, 0.0845, 0.5012], ["H", "2i", 0.3656, 0.0104, 0.6651], ["H", "2i", 0.3618, 0.6327, 0.2142], ["H", "2i", 0.4159, 0.1908, 0.7553], ["H", "2i", 0.5013, 0.3709, 0.2079], ["Sb", "2i", 0.1742, 0.1209, 0.1338], ["Sb", "2i", 0.2258, 0.6895, 0.5717], ["C", "2i", 0.1425, 0.5431, 0.0806], ["C", "2i", 0.1906, 0.6283, 0.1299], ["C", "2i", 0.1959, 0.2958, 0.5037], ["C", "2i", 0.2436, 0.1584, 0.5432], ["C", "2i", 0.3013, 0.3576, 0.6456], ["C", "2i", 0.3252, 0.1184, 0.6338], ["C", "2i", 0.3222, 0.567, 0.1753], ["C", "2i", 0.3529, 0.218, 0.6849], ["C", "2i", 0.3499, 0.3368, 0.1222], ["C", "2i", 0.4004, 0.4223, 0.1716], ["O", "2i", 0.03, 0.2444, 0.3093], ["O", "2i", 0.1742, 0.3239, 0.024], ["O", "2i", 0.1807, 0.522, 0.507], ["S", "2i", 0.3262, 0.4865, 0.7123], ["S", "2i", 0.4367, 0.1548, 0.1221], ["Cl", "2i", 0.2336, 0.8184, 0.7618], ["Cl", "2i", 0.2207, 0.9152, 0.2964]], "relaxed_in": "r²SCAN+rVV10", "starting_structure": "a measured one from the Crystallography Open Database"}, "values": {"sites": {"Sb1": {"isomer_shift_mm_per_s": -4.67, "quadrupole_coupling_mm_per_s": 15.5, "Vzz_1e21_V_per_m2": -35.4, "asymmetry": 0.29, "Vzz_axis": "at 34° to its shortest bond (to O)"}, "Sb2": {"isomer_shift_mm_per_s": -4.76, "quadrupole_coupling_mm_per_s": 14.94, "Vzz_1e21_V_per_m2": -34.1, "asymmetry": 0.71, "Vzz_axis": "at 41° to its shortest bond (to O)"}}, "mean_isomer_shift_mm_per_s": -4.72}, "ground_state": {"method": "r²SCAN+rVV10", "program": "dft", "energy_above_hull_meV_per_atom": 331, "magnetic_order": "none"}, "notes_on_the_results": {"notes": ["By Löwdin's projections, Sb1's valence shell holds 1.78 s and 2.06 p electrons, of which the p orbital along the axis of Vzz holds 0.87 electrons, and the two across it 0.60 each on average; Sb2's valence shell holds 1.78 s and 2.03 p electrons, of which the p orbital along the axis of Vzz holds 0.86 electrons, and the two across it 0.58 each on average. These counts move charge from anions to cations, so they compare only between sites with like neighbours, and to about 0.03 electron. In our tests such counts followed large changes of a gradient, but not always those of about 10%. In a few test crystals an s electron was worth about −19 mm/s of shift, and a p electron +1."]}, "run_times": {"this_property": ["r²SCAN+rVV10 single point with electric field gradients (58 atoms, 4×4×4 k-mesh): 94 s on 16 vCPUs (Intel Xeon).", "r²SCAN+rVV10 single point (58 atoms, 4×4×4 k-mesh): 2.2 min on 16 vCPUs (Intel Xeon).", "Together these used 61 vCPU-minutes."]}}